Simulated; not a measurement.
{"formula": "La8O3N4", "space_group": "C2/m", "property": "band gap", "method": {"name": "HSE06, without phonons or spin–orbit coupling", "program": "dft", "known_error": "In our tests HSE06 left no gap in two magnets that are measured to have one of about 1 eV or more."}, "notes": ["The calculation keeps the crystal's symmetry, so it could miss a gap that needs orbitals or charges to order, or atoms to pair."], "caution": "Some of these results are doubtful; see the notes after them.", "structure": {"cell": {"a": 10.422, "b": 10.47, "c": 7.384, "beta": 134.68}, "sites": [["La", "4g", 0, 0.2517, 0], ["La", "4h", 0, 0.2573, 0.5], ["La", "4i", 0.2562, 0, 0.5029], ["La", "4i", 0.2625, 0, 0.02], ["O", "2a", 0, 0, 0], ["O", "4e", 0.25, 0.25, 0], ["N", "2b", 0, 0.5, 0], ["N", "2d", 0, 0.5, 0.5], ["N", "4f", 0.25, 0.25, 0.5]], "relaxed_in": "r²SCAN", "starting_structure": "a calculated one from the Alexandria database"}, "values": {"band_gap_eV": 0.0}, "ground_state": {"method": "r²SCAN", "program": "dft", "energy_above_hull_meV_per_atom": 48, "band_gap_eV": 0.0, "magnetic_order": "ferromagnetic", "kind_of_order_is_decided_in_this_method": false}, "notes_on_the_results": {"notes": ["Neither spin has a gap at the Fermi level in HSE06.", "HSE06's run for the gap ends with other moments than the ground state's: the net moment per formula unit goes from 1.19 to 0.24 μB.", "The remaining notes are on the crystal's structure and ground state.", "The magnetic order is undecided, since a rougher run with opposed spins, which are slight within the atomic spheres, ended near or below parallel spins and wasn't followed up. DFT often gives a metal weak moments that the real one lacks, so this one's may not be real."]}, "run_times": {"this_property": ["HSE06 single point with band energies (15 atoms, 60 k-points, bands at 12 k-points, spin-polarised): 2.9 min on 16 vCPUs (AMD EPYC)."]}}